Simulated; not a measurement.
{"formula": "SnO2", "space_group": "P4_2/mnm", "property": "relaxed structure and ground state", "method": {"name": "r²SCAN", "program": "VASP 6.6.1", "in_general": "The crystal is relaxed with density functional theory in VASP, a plane-wave PAW code, using r²SCAN, a meta-GGA functional, with spin. DFT starts from a learned potential's guess (PET-MAD or PET-OMat) where that lies near the starting structure, and from the starting structure too where the guess goes far. A few collinear magnetic orders are tried wherever a moment survives, and the relaxation keeps the starting symmetry unless such an order lowers it. All this is at 0 K, for perfectly ordered crystals, without zero-point energy, spin–orbit coupling, a Hubbard U or long-range dispersion forces. VASP gives the energies, forces and stresses, and our own optimiser moves the atoms and the cell, with the stress corrected for the finite cutoff."}, "structure": {"cell": {"a": 4.763, "c": 3.201}, "sites": [["Sn", "2a", 0, 0, 0], ["O", "4f", 0.3059, 0.3059, 0]], "relaxed_in": "r²SCAN", "starting_structure": "a measured one from the Crystallography Open Database", "before_relaxation": {"space_group": "P4_2/mnm", "cell": {"a": 4.737, "c": 3.186}, "sites": [["Sn", "2a", 0, 0, 0], ["O", "4f", 0.3056, 0.3056, 0]]}}, "values": {"volume_Å3_per_atom": 12.11, "density_g_per_cm3": 6.89, "formation_energy_eV_per_atom": -1.865, "cohesive_energy_eV_per_atom": 4.81, "band_gap_eV": 1.73, "least_direct_gap_eV": 1.73, "magnetic_order": "none"}, "measured": ["Measured at an unlisted temperature: a = 4.737 Å and c = 3.186 Å (Bolzan et al., Acta Crystallographica B, 1997; COD 2101853). The relaxed volume is 1.6% larger. In the measured cell, the relaxed fractional coordinates put every atom within 0.01 Å of its measured place."], "notes_on_the_results": {"notes": ["Relaxed SnO₂: space group P4_2/mnm, 6 atoms in the primitive cell, 12.11 Å³ per atom, 6.89 g/cm³", "Neighbours: Sn has 6 O (2 at 2.06 and 4 at 2.07 Å) [SnO₆ octahedron, angles 78 to 102°]. O has 3 Sn (1 at 2.06 and 2 at 2.07 Å). The shortest Sn–Sn distance is 3.20 Å.", "Formation energy: −1.865 eV per atom, from grey Sn (space group Fd-3m) and O₂ molecules.", "Cohesive energy: 4.81 eV per atom, from free atoms. The elements' own are Sn 3.22, O 2.81. These all leave out spin–orbit coupling, which usually lowers a free atom's energy more than a bound one's, and so would probably lower the crystal's cohesive energy by up to about 0.10 eV per atom.", "Magnetism: no moments survive from a start with parallel spins.", "Band gap (r²SCAN): 1.73 eV, direct, at Γ."]}, "run_times": {"this_calculation": ["VASP, r²SCAN single point, 2 runs (6 atoms): 42 s (300 k-points) and 46 s (72 k-points, spin-polarised, light settings) on 4 vCPUs (AMD EPYC).", "The learned potential PET-OMat, finite-difference Hessian to precondition DFT's relaxation (6 atoms): 8 s on 4 vCPUs (AMD EPYC).", "VASP, r²SCAN relaxation (6 atoms, 72 k-points, 2 steps): 45 s on 4 vCPUs (AMD EPYC).", "VASP, r²SCAN single point with band energies (6 atoms, 175 k-points, bands at 96 k-points): 67 s on 4 vCPUs (AMD EPYC).", "Together these used 14 vCPU-minutes."]}}